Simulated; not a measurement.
{"formula": "MnFeB", "space_group": "P-1", "property": "Bader charges", "method": {"name": "r²SCAN, with Bader's analysis of the density", "program": "our DFT code", "known_error": "In our tests on over 100 crystals, our DFT code's and VASP's mean charges of an element differed by 0.01 e in the median, and by about 0.3 e at most, in perchlorates, where our DFT code's match a calculation with all the electrons."}, "notes": ["A Bader charge is not an oxidation state: in a salt it's usually smaller, and in an alloy it also counts how the atoms share the space.", "Our own script averages the atoms' charges, and gives any maximum of the density on a bond between two like atoms of a non-metal or metalloid to those atoms.", "Electrons between the atoms, as in an electride, count as an atom's unless the density has a maximum there.", "The remaining notes are on the crystal's structure and ground state.", "The crystal's structure is within 0.1 Å of space group C2/m.", "r²SCAN puts the magnetic metals Cr, Fe and Co too low in energy beside many of their compounds, so one that has been made can seem unstable, most of all where that element is among its competing phases.", "r²SCAN can give a metal moments that are too large, or that the real one lacks, and can choose the wrong order."], "caution": "The crystal's structure or ground state is in some doubt; see the notes after the results.", "values": {"mean_charges_e": {"Mn": 0.52, "Fe": 0.27, "B": -0.79}, "mean_basin_volumes_Å3": {"Mn": 9.8, "Fe": 10.1, "B": 8.4}}, "structure": {"cell": {"a": 4.201, "b": 4.202, "c": 4.217, "alpha": 105.68, "beta": 118.25, "gamma": 104.37}, "sites": [["Mn", "2i", 0.1569, 0.4845, 0.3318], ["Fe", "2i", 0.3253, 0.1658, 0.8471], ["B", "2i", 0.2809, 0.994, 0.2807]], "relaxed_in": "r²SCAN", "starting_structure": "a calculated one from the Materials Project"}, "ground_state": {"method": "r²SCAN", "program": "our DFT code", "energy_above_hull_meV_per_atom": 88, "magnetic_order": "antiferromagnetic"}, "notes_on_the_results": {"notes": ["The remaining notes are on the crystal's structure and ground state.", "The crystal's relaxation began in space group Fmmm with 6 atoms in the primitive cell, and didn't keep that symmetry.", "Against the structure on which the magnetic orders were first compared, the lowest one's relaxation strains the crystal by up to 1.8% and shifts atoms by up to 0.15 Å."]}, "run_times": {"this_property": ["Our DFT code, r²SCAN single point with Bader charges (12 atoms, 840 k-points, spin-polarised): 3.1 min on 16 vCPUs (Intel Xeon)."]}}